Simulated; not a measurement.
{"material": "amorphous Al₆₄Si₂₅B₁₁ oxynitride with 39% N", "nominal_atomic_percent": {"Al": 27.12, "B": 4.66, "N": 22.47, "O": 35.15, "Si": 10.59}, "how_its_cells_were_made": "The learned potential PET-MAD-S 1.6 cooled 6 melts of about 99 atoms (starting temperature 3900 to 4400 K) at 110 to 120 K/ps, with its pressure corrected to DFT's, to 45% of their starting temperature, and then to 300 K in a few ps. VASP, in r²SCAN+rVV10 without spin, then relaxed each glass's atoms and volume at 0 K. Springs kept the hot anions from pairing. So fast a quench leaves more disorder than a real glass has, and the composition may really crystallise or unmix.", "cell": "Number 1 of 6. One cell's values scatter about the glass's.", "atoms_in_the_cell": {"Al": 27, "B": 5, "N": 22, "O": 35, "Si": 10}, "structure": {"method": "A learned potential's quench, last relaxed in r²SCAN+rVV10 by our DFT code.", "cubic_cell_side_angstrom": 10.298, "positions_angstrom": {"Al": [[6.15, 5.43, 6.83], [0.08, 5.43, 2.69], [8.68, 1.92, 6.24], [6.15, 1.45, 5.67], [3.68, 1.36, 8.3], [10.13, 8.0, 8.61], [10.06, 0.57, 1.8], [0.26, 8.31, 3.81], [8.9, 6.77, 5.96], [3.58, 4.74, 7.42], [4.77, 7.2, 2.84], [4.96, 6.35, 10.08], [7.69, 4.35, 4.68], [7.66, 7.82, 3.21], [1.0, 0.87, 4.62], [4.15, 9.95, 3.89], [8.95, 9.34, 6.11], [2.42, 7.06, 9.5], [3.15, 4.77, 1.94], [9.08, 0.64, 9.54], [10.04, 8.21, 0.87], [1.47, 2.54, 7.26], [2.33, 9.05, 5.78], [2.07, 3.44, 4.18], [6.11, 4.45, 1.94], [4.46, 9.4, 0.69], [1.59, 10.14, 9.58]], "B": [[7.35, 9.88, 0.35], [0.73, 0.09, 7.4], [7.29, 5.21, 8.99], [1.1, 5.97, 6.88], [7.83, 6.92, 0.27]], "N": [[7.6, 0.37, 6.5], [9.89, 2.74, 7.23], [9.27, 4.35, 3.76], [5.31, 1.09, 4.14], [10.17, 9.96, 8.47], [2.61, 3.31, 0.86], [9.03, 2.47, 9.84], [7.31, 0.2, 9.34], [1.7, 7.71, 4.7], [2.32, 5.42, 6.27], [8.86, 8.09, 4.59], [1.94, 0.79, 7.85], [0.45, 9.98, 6.04], [3.58, 0.56, 10.04], [6.27, 4.76, 3.73], [6.81, 6.3, 9.77], [1.77, 5.14, 3.39], [8.84, 9.83, 0.87], [1.19, 8.36, 10.03], [4.73, 5.74, 1.57], [3.82, 3.55, 3.61], [1.12, 0.94, 0.7]], "O": [[3.71, 5.73, 8.9], [9.05, 7.3, 9.98], [6.36, 4.5, 8.26], [7.68, 4.31, 1.2], [5.32, 1.23, 7.38], [8.64, 4.91, 8.79], [8.92, 7.95, 7.25], [5.15, 6.8, 6.86], [4.87, 4.4, 6.08], [10.27, 5.79, 6.17], [5.58, 2.78, 1.79], [3.03, 8.45, 7.37], [3.51, 1.21, 2.32], [10.3, 7.22, 2.36], [1.96, 5.74, 0.54], [0.28, 10.0, 3.24], [3.15, 3.06, 7.86], [4.04, 8.82, 2.43], [1.7, 2.42, 5.53], [9.02, 2.12, 2.17], [9.45, 1.63, 4.67], [7.76, 7.14, 1.63], [10.25, 4.3, 1.17], [1.08, 6.69, 8.09], [2.58, 0.09, 4.59], [0.83, 3.99, 9.0], [7.62, 5.61, 5.94], [4.34, 8.93, 5.39], [6.23, 9.44, 0.97], [4.03, 7.88, 10.12], [7.29, 2.86, 5.63], [3.98, 6.17, 4.26], [5.67, 9.05, 7.79], [0.98, 2.36, 3.23], [6.09, 7.81, 3.73]], "Si": [[9.71, 2.77, 3.55], [1.4, 4.25, 0.2], [9.53, 3.55, 8.63], [4.58, 8.28, 6.86], [2.67, 1.58, 0.92], [4.8, 4.68, 4.44], [4.7, 2.16, 2.98], [2.32, 6.18, 4.7], [8.85, 3.3, 0.96], [6.54, 0.1, 7.88]]}}, "density": {"method": "The volume that VASP's r²SCAN+rVV10 gave after the learned potential's quench.", "known_error": "It was 4% from the measured density (root mean square) in 45 oxide glasses and dense films.", "g_per_cm3": 2.94}, "thermal_conductivity": {"method": "Calculated by the harmonic theory of Allen and Feldman, in r²SCAN+rVV10 without spin, by our plane-wave PAW DFT code. That relaxed the cell's atoms again at its volume, to 0.003 eV/Å, and found its force constants by perturbation theory, at 500 eV and Γ. They were interpolated to 4×4×4 wavevectors, with the long-ranged forces of the Born charges. A mode's diffusivity sums its couplings to the others by the heat flux, and we gave that sum's delta function a Gaussian's standard deviation of 1.7 meV, which is four spacings of the lower half of the modes. The modes have Bose–Einstein statistics, and the structure is frozen at every temperature. Anharmonicity, the long free paths of sound waves, any electrons' heat and a film's interfaces are left out.", "known_error": "It usually reads low, and it failed its check on films. For about 55 bulk oxide glasses at room temperature, it gave a median 0.8 of the measured value, and 0.65 to 1.1 for eight in ten. About a quarter of those were measured as diffusivities, which we multiplied by our own heat capacities. For 19 oxide and nitride films the median was 0.8 too, but that range was 0.5 to 1.6, and it predicted the changes between one laboratory's films no better than assuming none. In–Zn and In–Ga–Zn oxides read 0.45 to 0.75, and no oxide of Hf or Zr could be checked. Other temperatures are nearly unchecked, and the cold values can be much lower still, as Si₃N₄'s was at 100 K.", "cautions": ["Some of these results are doubtful; see the notes after them."], "at_300_k_w_per_m_k": 1.29, "along_x_y_and_z_at_300_k_w_per_m_k": [1.34, 1.27, 1.25], "by_temperature_w_per_m_k": {"100 K": 0.508, "150 K": 0.8, "200 K": 1.02, "250 K": 1.17, "300 K": 1.29, "400 K": 1.43, "500 K": 1.52, "600 K": 1.57}, "notes_on_the_results": {"cautions": ["In this cell, halving or doubling the Gaussian changes the value at 100 K by 11%."]}}, "dielectric_response": {"method": "Perturbation theory in r²SCAN+rVV10 by our DFT code, on a shifted 2×2×2 mesh, with the ions' part from the harmonic modes at Γ. One soft mode can dominate that part in a cell.", "known_error": "These weren't themselves checked against measurements. In 356 oxide cells both constants were a median 2% above those of a method in VASP, whose static constant erred by about 25% against measured oxides. That one was 1.6 to 1.8 times too high for five of nine films with much La or Zr, and only 0.4 to 0.6 of the four highest measured constants, those of Nb₂O₅, SrTa₂O₆, LaLuO₃ and a bismuth borate.", "electronic_dielectric_constant": 3.22, "static_dielectric_constant": 8.03, "mean_born_charges_e": {"Al": 2.76, "B": 2.09, "N": -2.23, "O": -1.91, "Si": 3.1}}, "run_times": ["r²SCAN+rVV10 relaxation, perturbation theory with a field and Allen–Feldman sums in our DFT code (99 atoms): 378 s on 16 vCPUs (AMD EPYC)."]}